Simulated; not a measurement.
{"formula": "Na4Sc3InS8", "space_group": "R-3m", "property": "refractive index and optical absorption", "method": {"name": "r²SCAN by independent particles, moved to HSE06's gap, without excitons, local fields, phonons or spin–orbit coupling", "program": "dft", "known_error": "In our tests on 54 crystals with direct gaps over 1.2 eV, it missed the refractive index measured below the gap by 3% on average, while Abbe numbers were about a quarter too high, and absorption near the edge was often only half the measured."}, "notes": ["The onsets share the error of HSE06's gap. In our tests on 150 semiconductors to which it gave 1 to 4 eV, HSE06 missed the measured gap by 0.3 eV on average, and was up to about 1 eV too narrow in ionic ones.", "The remaining notes are on the crystal's structure and ground state.", "The gap in r²SCAN is typically 20 to 30% too narrow, by our tests."], "structure": {"cell": {"a": 7.556, "c": 19.769}, "sites": [["Na", "3a", 0, 0, 0], ["Na", "9e", 0.5, 0, 0], ["Sc", "9d", 0.5, 0, 0.5], ["In", "3b", 0, 0, 0.5], ["S", "6c", 0, 0, 0.2386], ["S", "18h", 0.1648, 0.8352, 0.0936]], "relaxed_in": "r²SCAN", "starting_structure": "a calculated one from the Alexandria database"}, "values": {"refractive_index_at_long_wavelengths": 2.36, "electronic_permittivity": 5.56, "refractive_index_at_589_nm": 2.53, "refractive_index_at_589_nm_by_polarisation": {"across c": 2.62, "along c": 2.35}, "birefringence_at_long_wavelengths": 0.174, "birefringence_at_589_nm": 0.263, "abbe_number": null, "onset_of_direct_absorption_at_1_per_μm_eV": 2.4, "onset_above_band_gap_eV": 0.13, "onset_of_direct_absorption_at_10_per_μm_eV": 3.41, "direct_absorption_at_589_nm_per_μm": 0, "efficiency_of_an_ideal_solar_cell_0.5_μm_thick_by_direct_absorption_percent": 12.6}, "ground_state": {"method": "r²SCAN", "program": "dft", "energy_above_hull_meV_per_atom": 14, "magnetic_order": "none"}, "notes_on_the_results": {"notes": ["Every transition is moved up by 0.56 eV, which makes the least direct gap 2.27 eV, as in HSE06. That is also its band gap. The calculated cell is nearly 4 copies of a smaller one, whose bands it folds together, so the least direct gap here may be an indirect gap of that smaller cell.", "The transition across r²SCAN's least direct gap, at Γ in this cell's folded zone, is weak: its Kane energy 2|p|²/m is 0.76 eV, as a mean over polarisations (1.1 across c and 0.00 along c). That is summed over the 2 transitions within about 0.03 eV of the lowest. The first transition at that point whose mean Kane energy is 1 eV or more lies 0.65 eV higher.", "Some polarisation reaches 1 per μm at 2.34 eV, and at 2.91 eV all of them do, a spread of 0.57 eV. By axis, it is first reached at 2.34 eV across c and 2.91 eV along c. In between, the strongest absorption falls back to 1.4 per μm, at 2.88 eV.", "Up to 9 eV, the mean ε₂, smoothed by 0.1 eV, has peaks of 6.6 at 4.1 eV, 8.4 at 5.7 eV and 7.8 at 6.7 eV.", "The mean index rises by 0.1459 from 656 to 486 nm, for an Abbe number of 10.5, which doesn't count, since the crystal absorbs at or near those wavelengths.", "Sunlight (AM1.5G) offers 9.4 mA/cm² above the band gap of 2.27 eV, of which a film 500 nm thick on a mirror, with no reflection at its front, absorbs 7.0. With only the radiative loss of a perfect absorber with that gap, a film's efficiency would be 12.6%."]}, "run_times": {"this_property": ["HSE06 single point with band energies (16 atoms, 3×3×3 k-mesh, bands at 3 k-points): 14 s on 16 vCPUs (AMD EPYC).", "r²SCAN single point with independent-particle optics (16 atoms, 4×4×4 k-mesh, 143 bands, k·p interpolation between the k-points): 1.9 min on 4 vCPUs (Intel Xeon).", "r²SCAN single point with independent-particle optics (16 atoms, 4×4×4 k-mesh, 1 k-point for the optics, 41 empty bands): 31 s on 4 vCPUs (Intel Xeon).", "Together these used 13 vCPU-minutes."]}}